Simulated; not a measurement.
{"formula": "Y2MoSiO8", "space_group": "I-4", "property": "large polarons", "method": {"name": "r²SCAN, by Fröhlich's model and Feynman's solution of it, from the band masses, the Born charges and the vibrations at Γ", "program": "dft", "known_error": "In our tests on six simple semiconductors and halides, the electrons' coupling lay within 20% of the value that follows from measurements in five (listed by Devreese, arXiv:cond-mat/0004497) and was half of it in CuCl (whose measured phonon we took from memory), and holes, edges of d or f bands and compounds of Pb, Bi or Po weren't tested."}, "notes": ["Masses are in electron masses, at the polar phonons' energy from each band edge, and α is the Fröhlich coupling. The model leaves out short-range forces, which can trap a carrier whatever its α.", "Here k is in the reciprocal vectors of the cell that is given.", "The remaining notes are on the crystal's structure and ground state.", "The gap in r²SCAN is typically 20 to 30% too narrow, by our tests."], "caution": "Some of these results are doubtful; see the notes after them.", "values": {"electron_frohlich_coupling": 5.27, "electron_polaron_binding_meV": 364, "electron_polaron_mass_m_e": null, "hole_frohlich_coupling": 7.04, "hole_polaron_binding_meV": null, "hole_polaron_mass_m_e": null, "mean_longitudinal_polar_phonon_meV": 64}, "structure": {"cell": {"a": 5.032, "c": 11.001}, "sites": [["Y", "2a", 0, 0, 0], ["Y", "2c", 0, 0.5, 0.25], ["Mo", "2b", 0, 0, 0.5], ["Si", "2d", 0, 0.5, 0.75], ["O", "8g", 0.1493, 0.2674, 0.4195], ["O", "8g", 0.1564, 0.7283, 0.8323]], "relaxed_in": "r²SCAN", "starting_structure": "a guess, made by putting other elements into another crystal's structure, and relaxing or resizing it with learned potentials"}, "ground_state": {"method": "r²SCAN", "program": "dft", "energy_above_hull_meV_per_atom": 0, "magnetic_order": "none"}, "notes_on_the_results": {"notes": ["ε∞ is 4.30 and ε₀ is 15.5, and 1/ε∞ − 1/ε₀, as a mean over directions, is 0.168. The longitudinal polar modes that screen most lie between 31 and 117 meV. One mean stands for them only roughly.", "Electrons, at the zone-boundary point k = (0.5, 0.5, 0): the conductivity mass is 3.4, and α uses ⟨√m⟩² = 4.2. Summed over the polar modes, α is 5.27, and with a mean phonon of 64 meV the length √(ħ/2mω) is 3.8 Å. The polaron is bound by 364 meV, and its mass is 32. With the band's anisotropy, the coupling adds to the polaron's mass, to first order, as α = 7.22 would in a round band. By direction and band, the masses run from about 1.6 to 50 or more, so one mass stands for them only roughly. The polaron's mass counts as no value, since at so strong a coupling it rises steeply with any error in α, and the carrier may trap itself. Another valley at a point near k = (0, 0, 0.88), 0.14 eV further from the gap, is left out.", "Holes, at a point near k = (0.14, 0.36, 1): the conductivity mass is 7.3, and α uses ⟨√m⟩² = 7.6. Summed over the polar modes, α is 7.04, and with a mean phonon of 64 meV the length √(ħ/2mω) is 2.8 Å. The polaron is bound by 523 meV, and its mass is 120. By direction and band, the masses run from about 3.5 to 18 or more, so one mass stands for them only roughly. The polaron's binding and mass count as no value, since so strongly coupled a carrier may well trap itself and hop, which a large polaron's model doesn't describe. Many carriers would lie further from the edge than the band was followed, so the conductivity mass and the polaron's mass are rough. Another valley at Γ, 0.05 eV further from the gap, is left out.", "Each band within 0.12 eV of an edge is calculated out to 0.4 Å⁻¹ from it, and interpolated smoothly between the calculated directions. The conductivity mass is from the carriers' mean squared speed in those bands, by Boltzmann's weights. Their kT is set to two fifths of the phonons' energy, so that a parabolic band's current would be carried at that energy.", "For the coupling and the range of masses, a band is taken as a parabola in each direction, which understates α and the polaron's mass where it flattens further out. Where it doesn't reach the phonons' energy, the parabola is fitted where it comes nearest to that, and is rough. In the coupling, a split-off band counts by its Boltzmann factor at 300 K, or is left out if it's over 0.04 eV away and flat in some direction. A polaron's mass is the conductivity mass times the factor that Feynman's whole solution gives for the ellipsoid that best fits its band.", "In this method a strain lowers the structure's energy, so it is mechanically unstable, and these values are for it undistorted."]}, "run_times": {"this_property": ["r²SCAN DFPT Γ-point phonons, permittivity and Born charges with their ground state (12 atoms, 128 k-points, further k-points of its own for the field's response): 22 s on 16 vCPUs (AMD EPYC).", "r²SCAN single point with band energies, 8 runs (12 atoms, 75 k-points): from 5 s (bands at 1 k-point) to 20 s (bands at 91 k-points) on 4 vCPUs (Intel Xeon), summing to 81 s.", "r²SCAN single point with band energies (12 atoms, 75 k-points, bands at 197 k-points): 29 s on 16 vCPUs (Intel Xeon).", "Together these used 19 vCPU-minutes."]}}